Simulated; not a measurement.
{"formula": "CaSiO3", "space_group": "P-1", "property": "lattice thermal conductivity", "of": {"temperature_K": 600}, "method": {"name": "the phonons' Boltzmann equation with three-phonon, four-phonon and isotope scattering, and wave-like tunnelling between branches, on forces from r²SCAN", "program": "The DFT code, phono3py 4.13 and FourPhonon 1.3, with our own scripts for the force constants", "known_error": "In our test of r²SCAN near 300 K on 7 crystals with such strongly damped phonons, it was typically a factor of 1.4 from the measured value, and mostly too low."}, "notes": ["The conductivity is a mean over directions, for the perfect lattice as it is at 0 K, whether or not that survives to this temperature.", "The force constants were fitted to the forces in 142 randomly displaced supercells, with Born charges found by perturbation theory with r²SCAN.", "The strongest bonds set the cubic forces' share, which says little of a loosely held atom.", "The carriers' medians are weighted by the heat that each mode carries, and that of the free path needn't be the product of the other two. These medians follow whichever modes still carry the heat, so more scattering can raise them.", "Branches are counted from the lowest at each wavevector.", "The phonons' mesh has 175 wavevectors, and a listed mode's share of the heat is that of all its equivalent wavevectors together. The modes nearest Γ also stand for the longer waves that the mesh misses, so their shares, and those of the lowest frequencies, depend on the mesh.", "Tunnelling between branches is in the conductivity, and is left out of the shares of the heat and of the medians. Tunnelling isn't calculated again for any figure in grains, with one isotope or without four-phonon scattering.", "The grains' walls are taken to scatter every phonon.", "Wavevectors q are in the reciprocal axes of the conventional cell.", "The remaining notes are on the crystal's structure and ground state.", "A real form can lie above another if it is made at high pressure or temperature. DFT can also misrank two forms, as r²SCAN puts rutile above anatase, and hcp Co above bcc.", "The gap in r²SCAN is typically 20 to 30% too narrow, by our tests."], "caution": "Some of these results are doubtful; see the notes after them.", "structure": {"cell": {"a": 6.654, "b": 6.696, "c": 9.274, "alpha": 69.76, "beta": 83.46, "gamma": 75.98}, "sites": [["Ca", "2i", 0.074, 0.4217, 0.3353], ["Ca", "2i", 0.2378, 0.2553, 0.0006], ["Ca", "2i", 0.4098, 0.768, 0.3525], ["Si", "2i", 0.0432, 0.0218, 0.6986], ["Si", "2i", 0.2704, 0.7737, 0.9844], ["Si", "2i", 0.3929, 0.6609, 0.7063], ["O", "2i", 0.0428, 0.7306, 0.4037], ["O", "2i", 0.1282, 0.6002, 0.0602], ["O", "2i", 0.1367, 0.0044, 0.8627], ["O", "2i", 0.1394, 0.1107, 0.2641], ["O", "2i", 0.2454, 0.9011, 0.6133], ["O", "2i", 0.2677, 0.471, 0.7432], ["O", "2i", 0.3858, 0.8434, 0.0947], ["O", "2i", 0.4124, 0.3836, 0.4058], ["O", "2i", 0.4537, 0.6899, 0.8648]], "relaxed_in": "r²SCAN", "starting_structure": "a measured one from the Crystallography Open Database"}, "values": {"conductivity_W_per_m_K": 1.9, "conductivity_by_axis_W_per_m_K": {"a": 1.8, "b": 1.8, "c": 1.8}, "principal_conductivities_W_per_m_K": [1.5, 1.8, 2.2], "isotopically_pure_conductivity_W_per_m_K": 1.9, "conductivity_in_100_nm_grains_W_per_m_K": 1.7, "lattice_thermal_diffusivity_mm2_per_s": 0.64, "isochoric_heat_capacity_MJ_per_m3_K": 2.91, "heat_carriers": {"median_free_path_nm": 8.0, "median_speed_km_per_s": 3.3, "median_lifetime_ps": 2.1, "percent_of_heat_capacity_that_carries_half_the_heat": 0.6}, "frequency_below_which_heat_is_carried_cm-1": {"50%": 70, "90%": 263}, "percent_of_heat_by_frequency_cm-1": {"0 to 100": 70, "100 to 200": 16, "200 to 300": 5, "300 to 400": 2, "400 to 500": 2, "500 to 600": 1, "over 600": 4}, "percent_of_heat_by_branch": {"1": 25, "2": 27, "3": 17, "4": 4, "5": 2, "6": 2, "7 to 90": 24}, "modes_that_carry_the_most_heat": [{"branch": 1, "at": "q = (1/7, 0, 0)", "equivalent_wavevectors": 2, "frequency_cm-1": 24, "speed_km_per_s": 3.5, "lifetime_ps": 16, "percent_of_heat": 3.1}, {"branch": 3, "at": "q = (0, 0, 1/5)", "equivalent_wavevectors": 2, "frequency_cm-1": 59, "speed_km_per_s": 7.3, "lifetime_ps": 3.2, "percent_of_heat": 3.0}, {"branch": 2, "at": "q = (0, 0, 1/5)", "equivalent_wavevectors": 2, "frequency_cm-1": 28, "speed_km_per_s": 3.6, "lifetime_ps": 13, "percent_of_heat": 3.0}, {"branch": 3, "at": "q = (1/7, 0, 0)", "equivalent_wavevectors": 2, "frequency_cm-1": 51, "speed_km_per_s": 6.7, "lifetime_ps": 3.6, "percent_of_heat": 2.6}, {"branch": 2, "at": "q = (1/7, 0, 0)", "equivalent_wavevectors": 2, "frequency_cm-1": 29, "speed_km_per_s": 3.8, "lifetime_ps": 11, "percent_of_heat": 2.6}, {"branch": 1, "at": "q = (1/7, 0, −1/5)", "equivalent_wavevectors": 2, "frequency_cm-1": 42, "speed_km_per_s": 4.0, "lifetime_ps": 10, "percent_of_heat": 2.6}, {"branch": 2, "at": "q = (0, 1/5, 0)", "equivalent_wavevectors": 2, "frequency_cm-1": 46, "speed_km_per_s": 4.4, "lifetime_ps": 5.9, "percent_of_heat": 2.6}, {"branch": 1, "at": "q = (0, 1/5, 0)", "equivalent_wavevectors": 2, "frequency_cm-1": 42, "speed_km_per_s": 3.9, "lifetime_ps": 5.4, "percent_of_heat": 1.9}], "heat_capacity_weighted_anharmonic_linewidth_percent_of_frequency": 4.2, "cubic_forces_at_classical_thermal_displacements_percent_of_harmonic": 20, "four_phonon_percent_of_heat_carrying_phonons_scattering": 13, "tunnelling_percent_of_conductivity": 38}, "ground_state": {"method": "r²SCAN", "program": "dft", "energy_above_hull_meV_per_atom": 14, "magnetic_order": "none"}, "notes_on_the_results": {"notes": ["The direction of the lowest principal value lies 37° from a.", "The conductivity would be 10% higher without four-phonon scattering, and unchanged in the relaxation-time approximation.", "Our own correction for the longest sound waves, which phono3py's mesh samples poorly, gives 11% of the conductivity.", "At 600 K its phonons are strongly damped. Heat then also shifts their frequencies, which is left out, and can change the value by a third or more.", "A separate calculation of its harmonic spectrum, by frozen waves, found no imaginary mode at its own wavevectors.", "The remaining notes are on the crystal's structure and ground state.", "The crystal lies 14 meV per atom above another structure of this formula, a measured one (COD 9005777) in space group P-1 too but with its atoms arranged differently."]}, "run_times": {"this_property": ["Drawing of randomly displaced supercells: 6 s on 4 vCPUs (AMD EPYC).", "r²SCAN single point, 142 runs: from 6 s (90 atoms, 4 k-points) to 38 s (150 atoms, 6 k-points) on 16 vCPUs, summing to 35 min.", "r²SCAN single point, 4 runs (90 atoms, 2 k-points): 14 to 17 s each on 4 vCPUs (AMD EPYC), summing to 61 s.", "r²SCAN DFPT permittivity and Born charges with their ground state (30 atoms, 32 k-points, further k-points of its own for the field's response): 17 s on 16 vCPUs (AMD EPYC).", "phono3py and FourPhonon, phonon Boltzmann transport with three-phonon scattering and randomly sampled four-phonon processes, after a fit of force constants to given forces (30 atoms, 175 three-phonon q-points): 33 min on 32 vCPUs (AMD EPYC).", "Together these used 27 vCPU-hours."]}}